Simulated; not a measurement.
{"formula": "Cs3Pb2I2Br5", "space_group": "I4/mmm", "property": "band gap", "method": {"name": "HSE06, without phonons or spin–orbit coupling, but for the values that name the coupling", "program": "dft", "known_error": "In our tests on ten halides of Tl or Pb, HSE06 without spin–orbit coupling missed the measured gap by 0.3 eV on average, either way."}, "notes": ["The change that spin–orbit coupling makes to the gap is from HSE06 made self-consistent with it.", "If this is a halide perovskite, its gap with the coupling is far too narrow: in our tests by 0.5 eV with germanium, and in static cubic cells by 1.1 to 2.1 with tin and 1.5 with lead.", "Coordinates of k are in the reciprocal axes of the conventional cell."], "values": {"band_gap_eV": 2.52, "gap_type": "direct", "valence_top_at": "zone-boundary point k = (0.5, 0.5, 0)", "conduction_bottom_at": "zone-boundary point k = (0.5, 0.5, 0)", "least_direct_gap_eV": 2.52, "band_gap_with_spin_orbit_eV": 1.54, "least_direct_gap_with_spin_orbit_eV": 1.54}, "structure": {"cell": {"a": 5.866, "c": 30.45}, "sites": [["Cs", "2a", 0, 0, 0], ["Cs", "4e", 0, 0, 0.1738], ["Pb", "4e", 0, 0, 0.402], ["I", "4e", 0, 0, 0.2984], ["Br", "2b", 0, 0, 0.5], ["Br", "8g", 0, 0.5, 0.0917]], "relaxed_in": "r²SCAN+rVV10", "starting_structure": "a calculated one from the Alexandria database"}, "ground_state": {"method": "r²SCAN+rVV10", "program": "dft", "energy_above_hull_meV_per_atom": 18, "band_gap_eV": 2.25, "band_gap_with_spin_orbit_eV": 1.3, "magnetic_order": "none"}, "run_times": {"this_property": ["HSE06 single point with band energies, 2 runs (12 atoms): 14 s (9 k-points, bands at 1 k-point) and 23 s (25 k-points, bands at 2 k-points) on 16 vCPUs (Intel Xeon).", "HSE06+SOC single point with band energies (12 atoms, 9 k-points, bands at 1 k-point): 37 s on 32 vCPUs (Intel Xeon).", "Together these used 30 vCPU-minutes."]}}